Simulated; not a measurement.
{"material": "amorphous Sc₀.₈Y₀.₂O₁.₅ on GaN", "family": "amorphous insulators on GaN and silicon carbide", "design": {"channel": "GaN", "host": "Sc", "guest": "Y", "share": 0.2, "nitrogen": 0}, "what": "one periodic stack of amorphous Sc₀.₈Y₀.₂O₁.₅ and GaN(0001), with two interfaces", "formula": "Ga120Sc35Y9H18N120O75", "method": "Quenched from the melt with the learned potential PET-MAD, and partly relaxed in r²SCAN with the channel's inner planes held. The barriers use this stack's line-up, HSE06 edges for the channel, and dielectric-dependent PBE0 edges for the vibrating glass. The channel is two mirrored halves, whose backs are capped with hydrogen and face each other across a gap.", "check_against_measurements": {"summary": "Barriers for holes were compared with 18 photoemission values from three groups, mostly of simple oxides on GaN. A change of insulator within one group's values was 0.63 eV off, against 1.03 eV for predicting no change, but among the metal oxides alone it was hardly better than predicting no change. Barriers for electrons failed the same check (1.6 eV off, no better than no change), and oxynitrides, the interface's own dipole and the other properties are unchecked.", "properties": {"barrier for holes": {"bar": "missed, with an error in a change of 0.63 eV, where 0.5 was allowed and predicting no change gives 1.03", "least_change_taken_as_resolved": "0.65 eV"}}, "failed": {"barrier for electrons": "an error in a change of 1.63 eV, against a bar of 0.50 and 1.60 for predicting no change"}}, "known_limit": "Against 12 measured cases on GaN and SiC, ten of this method's conduction edges were within about 0.8 eV, as often high as low. MgO's was about 3 eV too low, and that of an oxide of Al and Ti 1.5 eV too high. So a change in the barrier for electrons between insulators was no better than predicting none.", "caveats": ["By our own rule, a cell is partly crystallised if its cations' strongest Bragg peak is over half a perfect crystal's. Glassy ones have 0.15 to 0.4 of it, and some lie between.", "The hybrid's gaps of these glasses can miss those of real films by about 2 eV either way. Silica's is 9.9 eV against a measured 8.9 (Afanas'ev and Stesmans, 2000), and MgO's barriers on GaN are 2.3 eV for holes and 0.1 for electrons, against a measured 1.2 and 2.8 (Supardan and colleagues, 2019)."], "quench_ps": 13.8, "partly_crystallised": false, "strongest_bragg_peak_of_the_cations": 0.323, "barriers_ev": {"electrons": 1.917, "holes": 0.883}, "r2scan_gap_at_one_k_point_ev": 2.39, "largest_force_left_ev_angstrom": 0.067, "structure_from_learned_potential": {"lattice_angstrom": [[9.567, 5.524, 0.0], [-9.567, 5.524, 0.0], [0.0, 0.0, 46.575]], "sites_fractional": [["Ga", 0.9981, 0.5015, 0.6026], ["Ga", 0.162, 0.8323, 0.6019], ["Ga", 0.9977, 0.0011, 0.6028], ["Ga", 0.1636, 0.3329, 0.6028], ["Ga", 0.3289, 0.6677, 0.604], ["Ga", 0.331, 0.1722, 0.6027], ["Ga", 0.4953, 0.5021, 0.6027], ["Ga", 0.6632, 0.8348, 0.6039], ["Ga", 0.4962, 0.0005, 0.5942], ["Ga", 0.6656, 0.3372, 0.6028], ["Ga", 0.8303, 0.6671, 0.6016], ["Ga", 0.8311, 0.1664, 0.6034], ["N", 0.1653, 0.6677, 0.5886], ["N", 0.3299, 0.0024, 0.5887], ["N", 0.163, 0.1661, 0.5881], ["N", 0.3293, 0.5013, 0.589], ["N", 0.4982, 0.8341, 0.5883], ["N", 0.499, 0.3365, 0.5888], ["N", 0.6625, 0.6687, 0.589], ["N", 0.8289, 0.0002, 0.5891], ["N", 0.665, 0.1686, 0.5889], ["N", 0.8316, 0.5013, 0.588], ["N", 0.9968, 0.8346, 0.5882], ["N", 0.9961, 0.3329, 0.5891], ["Ga", 0.1666, 0.6663, 0.5469], ["Ga", 0.3307, 0.0004, 0.5458], ["Ga", 0.1657, 0.1666, 0.5467], ["Ga", 0.3327, 0.4999, 0.5471], ["Ga", 0.5, 0.831, 0.546], ["Ga", 0.5001, 0.3341, 0.547], ["Ga", 0.6661, 0.6668, 0.547], ["Ga", 0.8328, 0.9999, 0.5472], ["Ga", 0.669, 0.1691, 0.546], ["Ga", 0.8337, 0.5006, 0.5466], ["Ga", 0.9992, 0.8336, 0.5466], ["Ga", 0.0, 0.3335, 0.5471], ["N", 0.0, 0.5, 0.5329], ["N", 0.1667, 0.8333, 0.5329], ["N", 0.0, 0.0, 0.5329], ["N", 0.1667, 0.3333, 0.5329], ["N", 0.3333, 0.6667, 0.5329], ["N", 0.3333, 0.1667, 0.5329], ["N", 0.5, 0.5, 0.5329], ["N", 0.6667, 0.8333, 0.5329], ["N", 0.5, 0.0, 0.5329], ["N", 0.6667, 0.3333, 0.5329], ["N", 0.8333, 0.6667, 0.5329], ["N", 0.8333, 0.1667, 0.5329], ["Ga", 0.0, 0.5, 0.4909], ["Ga", 0.1667, 0.8333, 0.4909], ["Ga", 0.0, 0.0, 0.4909], ["Ga", 0.1667, 0.3333, 0.4909], ["Ga", 0.3333, 0.6667, 0.4909], ["Ga", 0.3333, 0.1667, 0.4909], ["Ga", 0.5, 0.5, 0.4909], ["Ga", 0.6667, 0.8333, 0.4909], ["Ga", 0.5, 0.0, 0.4909], ["Ga", 0.6667, 0.3333, 0.4909], ["Ga", 0.8333, 0.6667, 0.4909], ["Ga", 0.8333, 0.1667, 0.4909], ["N", 0.1667, 0.6667, 0.4771], ["N", 0.3333, 1.0, 0.4771], ["N", 0.1667, 0.1667, 0.4771], ["N", 0.3333, 0.5, 0.4771], ["N", 0.5, 0.8333, 0.4771], ["N", 0.5, 0.3333, 0.4771], ["N", 0.6667, 0.6667, 0.4771], ["N", 0.8333, 1.0, 0.4771], ["N", 0.6667, 0.1667, 0.4771], ["N", 0.8333, 0.5, 0.4771], ["N", 0.0, 0.8333, 0.4771], ["N", 1.0, 0.3333, 0.4771], ["Ga", 0.1667, 0.6667, 0.4351], ["Ga", 0.3333, 1.0, 0.4351], ["Ga", 0.1667, 0.1667, 0.4351], ["Ga", 0.3333, 0.5, 0.4351], ["Ga", 0.5, 0.8333, 0.4351], ["Ga", 0.5, 0.3333, 0.4351], ["Ga", 0.6667, 0.6667, 0.4351], ["Ga", 0.8333, 1.0, 0.4351], ["Ga", 0.6667, 0.1667, 0.4351], ["Ga", 0.8333, 0.5, 0.4351], ["Ga", 0.0, 0.8333, 0.4351], ["Ga", 1.0, 0.3333, 0.4351], ["N", 0.0, 0.5, 0.4214], ["N", 0.1667, 0.8333, 0.4214], ["N", 0.0, 0.0, 0.4214], ["N", 0.1667, 0.3333, 0.4214], ["N", 0.3333, 0.6667, 0.4214], ["N", 0.3333, 0.1667, 0.4214], ["N", 0.5, 0.5, 0.4214], ["N", 0.6667, 0.8333, 0.4214], ["N", 0.5, 0.0, 0.4214], ["N", 0.6667, 0.3333, 0.4214], ["N", 0.8333, 0.6667, 0.4214], ["N", 0.8333, 0.1667, 0.4214], ["Ga", 0.0, 0.5, 0.3794], ["Ga", 0.1667, 0.8333, 0.3794], ["Ga", 0.0, 0.0, 0.3794], ["Ga", 0.1667, 0.3333, 0.3794], ["Ga", 0.3333, 0.6667, 0.3794], ["Ga", 0.3333, 0.1667, 0.3794], ["Ga", 0.5, 0.5, 0.3794], ["Ga", 0.6667, 0.8333, 0.3794], ["Ga", 0.5, 0.0, 0.3794], ["Ga", 0.6667, 0.3333, 0.3794], ["Ga", 0.8333, 0.6667, 0.3794], ["Ga", 0.8333, 0.1667, 0.3794], ["N", 0.1667, 0.6667, 0.3656], ["N", 0.3333, 1.0, 0.3656], ["N", 0.1667, 0.1667, 0.3656], ["N", 0.3333, 0.5, 0.3656], ["N", 0.5, 0.8333, 0.3656], ["N", 0.5, 0.3333, 0.3656], ["N", 0.6667, 0.6667, 0.3656], ["N", 0.8333, 1.0, 0.3656], ["N", 0.6667, 0.1667, 0.3656], ["N", 0.8333, 0.5, 0.3656], ["N", 0.0, 0.8333, 0.3656], ["N", 1.0, 0.3333, 0.3656], ["H", 0.3333, 1.0, 0.3437], ["H", 0.1667, 0.1667, 0.3437], ["H", 0.3333, 0.5, 0.3437], ["H", 0.5, 0.8333, 0.3437], ["H", 0.6667, 0.6667, 0.3437], ["H", 0.6667, 0.1667, 0.3437], ["H", 0.8333, 0.5, 0.3437], ["H", 0.0, 0.8333, 0.3437], ["H", 1.0, 0.3333, 0.3437], ["Ga", 0.0028, 0.4989, 0.0003], ["Ga", 0.1736, 0.8316, 0.9987], ["Ga", 0.0021, 0.0008, 0.999], ["Ga", 0.1674, 0.3312, 0.9989], ["Ga", 0.3379, 0.6663, 0.9996], ["Ga", 0.3348, 0.1635, 0.0002], ["Ga", 0.4972, 0.4923, 0.0013], ["Ga", 0.6742, 0.833, 0.9967], ["Ga", 0.505, 0.0012, 0.998], ["Ga", 0.6658, 0.3302, 0.0012], ["Ga", 0.8347, 0.6654, 0.0072], ["Ga", 0.836, 0.1632, 0.0011], ["N", 0.1701, 0.6653, 0.0134], ["N", 0.3371, 0.9982, 0.0137], ["N", 0.1684, 0.1654, 0.0136], ["N", 0.3326, 0.4981, 0.014], ["N", 0.5069, 0.8338, 0.0121], ["N", 0.5002, 0.3292, 0.0148], ["N", 0.666, 0.6635, 0.0137], ["N", 0.8348, 0.9953, 0.0135], ["N", 0.6696, 0.1647, 0.0142], ["N", 0.835, 0.4984, 0.0143], ["N", 0.004, 0.8331, 0.0129], ["N", 0.0025, 0.3322, 0.0141], ["Ga", 0.1676, 0.6668, 0.0554], ["Ga", 0.3346, 0.0001, 0.0553], ["Ga", 0.1673, 0.1672, 0.0554], ["Ga", 0.3323, 0.4996, 0.0556], ["Ga", 0.5013, 0.834, 0.0546], ["Ga", 0.4996, 0.3324, 0.0562], ["Ga", 0.6648, 0.6669, 0.0562], ["Ga", 0.8331, 0.9988, 0.0554], ["Ga", 0.6665, 0.1654, 0.0557], ["Ga", 0.8336, 0.4981, 0.0567], ["Ga", 0.0029, 0.8357, 0.056], ["Ga", 0.0008, 0.333, 0.0557], ["N", 0.0, 0.5, 0.0695], ["N", 0.1667, 0.8333, 0.0695], ["N", 0.0, 0.0, 0.0695], ["N", 0.1667, 0.3333, 0.0695], ["N", 0.3333, 0.6667, 0.0695], ["N", 0.3333, 0.1667, 0.0695], ["N", 0.5, 0.5, 0.0695], ["N", 0.6667, 0.8333, 0.0695], ["N", 0.5, 0.0, 0.0695], ["N", 0.6667, 0.3333, 0.0695], ["N", 0.8333, 0.6667, 0.0695], ["N", 0.8333, 0.1667, 0.0695], ["Ga", 0.0, 0.5, 0.1115], ["Ga", 0.1667, 0.8333, 0.1115], ["Ga", 0.0, 0.0, 0.1115], ["Ga", 0.1667, 0.3333, 0.1115], ["Ga", 0.3333, 0.6667, 0.1115], ["Ga", 0.3333, 0.1667, 0.1115], ["Ga", 0.5, 0.5, 0.1115], ["Ga", 0.6667, 0.8333, 0.1115], ["Ga", 0.5, 0.0, 0.1115], ["Ga", 0.6667, 0.3333, 0.1115], ["Ga", 0.8333, 0.6667, 0.1115], ["Ga", 0.8333, 0.1667, 0.1115], ["N", 0.1667, 0.6667, 0.1253], ["N", 0.3333, 1.0, 0.1253], ["N", 0.1667, 0.1667, 0.1253], ["N", 0.3333, 0.5, 0.1253], ["N", 0.5, 0.8333, 0.1253], ["N", 0.5, 0.3333, 0.1253], ["N", 0.6667, 0.6667, 0.1253], ["N", 0.8333, 1.0, 0.1253], ["N", 0.6667, 0.1667, 0.1253], ["N", 0.8333, 0.5, 0.1253], ["N", 0.0, 0.8333, 0.1253], ["N", 1.0, 0.3333, 0.1253], ["Ga", 0.1667, 0.6667, 0.1673], ["Ga", 0.3333, 1.0, 0.1673], ["Ga", 0.1667, 0.1667, 0.1673], ["Ga", 0.3333, 0.5, 0.1673], ["Ga", 0.5, 0.8333, 0.1673], ["Ga", 0.5, 0.3333, 0.1673], ["Ga", 0.6667, 0.6667, 0.1673], ["Ga", 0.8333, 1.0, 0.1673], ["Ga", 0.6667, 0.1667, 0.1673], ["Ga", 0.8333, 0.5, 0.1673], ["Ga", 0.0, 0.8333, 0.1673], ["Ga", 1.0, 0.3333, 0.1673], ["N", 0.0, 0.5, 0.181], ["N", 0.1667, 0.8333, 0.181], ["N", 0.0, 0.0, 0.181], ["N", 0.1667, 0.3333, 0.181], ["N", 0.3333, 0.6667, 0.181], ["N", 0.3333, 0.1667, 0.181], ["N", 0.5, 0.5, 0.181], ["N", 0.6667, 0.8333, 0.181], ["N", 0.5, 0.0, 0.181], ["N", 0.6667, 0.3333, 0.181], ["N", 0.8333, 0.6667, 0.181], ["N", 0.8333, 0.1667, 0.181], ["Ga", 0.0, 0.5, 0.2231], ["Ga", 0.1667, 0.8333, 0.2231], ["Ga", 0.0, 0.0, 0.2231], ["Ga", 0.1667, 0.3333, 0.2231], ["Ga", 0.3333, 0.6667, 0.2231], ["Ga", 0.3333, 0.1667, 0.2231], ["Ga", 0.5, 0.5, 0.2231], ["Ga", 0.6667, 0.8333, 0.2231], ["Ga", 0.5, 0.0, 0.2231], ["Ga", 0.6667, 0.3333, 0.2231], ["Ga", 0.8333, 0.6667, 0.2231], ["Ga", 0.8333, 0.1667, 0.2231], ["N", 0.1667, 0.6667, 0.2368], ["N", 0.3333, 1.0, 0.2368], ["N", 0.1667, 0.1667, 0.2368], ["N", 0.3333, 0.5, 0.2368], ["N", 0.5, 0.8333, 0.2368], ["N", 0.5, 0.3333, 0.2368], ["N", 0.6667, 0.6667, 0.2368], ["N", 0.8333, 1.0, 0.2368], ["N", 0.6667, 0.1667, 0.2368], ["N", 0.8333, 0.5, 0.2368], ["N", 0.0, 0.8333, 0.2368], ["N", 1.0, 0.3333, 0.2368], ["H", 0.3333, 1.0, 0.2587], ["H", 0.1667, 0.1667, 0.2587], ["H", 0.3333, 0.5, 0.2587], ["H", 0.5, 0.8333, 0.2587], ["H", 0.6667, 0.6667, 0.2587], ["H", 0.6667, 0.1667, 0.2587], ["H", 0.8333, 0.5, 0.2587], ["H", 0.0, 0.8333, 0.2587], ["H", 1.0, 0.3333, 0.2587], ["O", 0.6804, 0.346, 0.6418], ["Y", 0.017, 0.9876, 0.721], ["O", 0.6902, 0.3397, 0.8025], ["Sc", 0.0107, 0.6728, 0.6648], ["O", 0.9884, 0.3243, 0.9134], ["O", 0.6283, 0.6027, 0.9088], ["Y", 0.6331, 0.01, 0.6735], ["Sc", 0.8295, 0.3146, 0.9432], ["O", 0.9958, 0.3289, 0.6891], ["Sc", 0.8422, 0.3461, 0.6674], ["Y", 0.8266, 0.6202, 0.7258], ["O", 0.1875, 0.8402, 0.9598], ["Sc", 0.5116, 0.1775, 0.9359], ["Sc", 0.1253, 0.1399, 0.8024], ["O", 0.349, 0.6676, 0.9594], ["O", 0.8158, 0.659, 0.8083], ["O", 0.5685, 0.4888, 0.8515], ["Sc", 0.1535, 0.9745, 0.9382], ["Y", 0.7941, 0.8348, 0.906], ["Sc", 0.4738, 0.8278, 0.7865], ["O", 0.7039, 0.2032, 0.6959], ["O", 0.4677, 0.1574, 0.7494], ["O", 0.3281, 0.1665, 0.7988], ["Sc", 0.6268, 0.1806, 0.8302], ["O", 0.516, 0.7218, 0.7544], ["Sc", 0.3061, 0.1165, 0.8811], ["O", 0.3247, 0.481, 0.8504], ["O", 0.9832, 0.6821, 0.7584], ["O", 0.8299, 0.8123, 0.7461], ["Y", 0.674, 0.4338, 0.886], ["O", 0.9916, 0.5085, 0.6418], ["Sc", 0.3998, 0.3378, 0.8301], ["O", 0.7004, 0.2544, 0.9092], ["Sc", 0.162, 0.4676, 0.8241], ["O", 0.0971, 0.0365, 0.7647], ["O", 0.6679, 0.6687, 0.6931], ["O", 0.4911, 0.3372, 0.6873], ["O", 0.509, 0.8191, 0.6991], ["O", 0.1513, 0.1581, 0.6895], ["O", 0.2146, 0.9619, 0.7197], ["O", 0.4311, 0.0158, 0.6852], ["O", 0.33, 0.8445, 0.7557], ["O", 0.1728, 0.1684, 0.9101], ["O", 0.8488, 0.1641, 0.9617], ["Y", 0.1601, 0.5129, 0.9323], ["Sc", 0.0697, 0.7528, 0.8831], ["Sc", 0.7726, 0.942, 0.8355], ["O", 0.2098, 0.9224, 0.8603], ["Y", 0.3723, 0.8432, 0.9283], ["O", 0.6281, 0.8144, 0.8081], ["Sc", 0.4934, 0.6101, 0.8789], ["O", 0.7355, 0.0919, 0.8461], ["Sc", 0.3093, 0.994, 0.8237], ["O", 0.6936, 0.772, 0.8609], ["O", 0.4786, 0.991, 0.8099], ["O", 0.1645, 0.3258, 0.9589], ["O", 0.4614, 0.2909, 0.9071], ["O", 0.4944, 0.4679, 0.7936], ["O", 0.8211, 0.9749, 0.6956], ["O", 0.152, 0.8361, 0.6409], ["Sc", 0.6385, 0.6392, 0.819], ["Sc", 0.826, 0.8313, 0.6644], ["O", 0.3199, 0.4676, 0.9086], ["O", 0.9895, 0.4884, 0.961], ["Sc", 0.1419, 0.668, 0.7743], ["O", 0.3106, 0.643, 0.7975], ["O", 0.8903, 0.6052, 0.8672], ["O", 0.1713, 0.5341, 0.7454], ["O", 0.2186, 0.1985, 0.8501], ["Sc", 0.9903, 0.1527, 0.9342], ["O", 0.1853, 0.3418, 0.7964], ["Sc", 0.3338, 0.3238, 0.936], ["O", 0.688, 0.8043, 0.9578], ["Sc", 0.6537, 0.4875, 0.6644], ["O", 0.6556, 0.8356, 0.6441], ["O", 0.7668, 0.341, 0.8556], ["O", 0.5018, 0.7594, 0.9066], ["Y", 0.2283, 0.009, 0.6709], ["O", 0.1616, 0.8666, 0.7954], ["O", 0.6539, 0.4208, 0.7386], ["Sc", 0.0005, 0.1749, 0.6657], ["O", 0.6672, 0.3229, 0.9621], ["O", 0.1601, 0.3161, 0.6419], ["O", 0.4923, 0.5047, 0.6432], ["O", 0.0111, 0.0085, 0.9595], ["O", 0.3285, 0.4977, 0.693], ["Sc", 0.5195, 0.6495, 0.9406], ["O", 0.5084, 0.0138, 0.9585], ["Sc", 0.8462, 0.2286, 0.8781], ["Sc", 0.5571, 0.3321, 0.7737], ["O", 0.8646, 0.0546, 0.8992], ["O", 0.9451, 0.9749, 0.8142], ["O", 0.8207, 0.1649, 0.6437], ["O", 0.1628, 0.6868, 0.6939], ["O", 0.335, 0.0116, 0.9136], ["Sc", 0.3223, 0.3335, 0.6684], ["O", 0.3563, 0.6916, 0.6421], ["O", 0.3355, 0.1634, 0.9602], ["O", 0.0343, 0.3294, 0.855], ["O", 0.326, 0.1801, 0.6415], ["O", 0.457, 0.183, 0.8491], ["Sc", 0.5549, 0.233, 0.7112], ["O", 0.8226, 0.6668, 0.6415], ["O", 0.0003, 0.8487, 0.9092], ["O", 0.0382, 0.5453, 0.811], ["O", 0.4752, 0.4755, 0.9624], ["O", 0.978, 0.9986, 0.6422], ["O", 0.8334, 0.5118, 0.6869], ["Sc", 0.1799, 0.3185, 0.8774], ["Sc", 0.3316, 0.847, 0.7118], ["Sc", 0.4736, 0.662, 0.6675], ["O", 0.179, 0.6836, 0.9055], ["Sc", 0.6598, 0.798, 0.7234], ["O", 0.9741, 0.8173, 0.6897], ["Sc", 0.1555, 0.5039, 0.7028], ["Sc", 0.9559, 0.8244, 0.784], ["Y", 0.3401, 0.5144, 0.765], ["Sc", 0.2762, 0.0079, 0.7603], ["Sc", 0.8567, 0.5093, 0.8269]]}, "structure_after_r2scan": {"lattice_angstrom": [[9.567, 5.524, 0.0], [-9.567, 5.524, 0.0], [0.0, 0.0, 46.575]], "sites_fractional": [["Ga", 0.9996, 0.5023, 0.6028], ["Ga", 0.1633, 0.833, 0.6023], ["Ga", 0.9984, 0.0013, 0.6029], ["Ga", 0.1653, 0.3331, 0.6029], ["Ga", 0.3301, 0.667, 0.6041], ["Ga", 0.332, 0.1722, 0.6029], ["Ga", 0.497, 0.5022, 0.6031], ["Ga", 0.6648, 0.8353, 0.6042], ["Ga", 0.4973, 0.0008, 0.5943], ["Ga", 0.6672, 0.3379, 0.603], ["Ga", 0.8315, 0.6675, 0.6019], ["Ga", 0.8327, 0.1669, 0.6036], ["N", 0.1668, 0.6686, 0.5887], ["N", 0.3306, 0.0027, 0.5886], ["N", 0.164, 0.1662, 0.5882], ["N", 0.331, 0.501, 0.589], ["N", 0.4993, 0.8341, 0.5885], ["N", 0.5004, 0.3369, 0.5889], ["N", 0.6637, 0.6691, 0.5892], ["N", 0.8299, 0.0006, 0.5891], ["N", 0.6666, 0.1692, 0.5891], ["N", 0.8331, 0.5022, 0.5881], ["N", 0.9978, 0.8349, 0.5884], ["N", 0.9977, 0.3335, 0.5893], ["Ga", 0.1667, 0.6665, 0.5471], ["Ga", 0.3307, 0.0004, 0.546], ["Ga", 0.1658, 0.1665, 0.5469], ["Ga", 0.3329, 0.4997, 0.5473], ["Ga", 0.5002, 0.8309, 0.5463], ["Ga", 0.5002, 0.3344, 0.5472], ["Ga", 0.6663, 0.6668, 0.5473], ["Ga", 0.833, 0.9999, 0.5473], ["Ga", 0.6693, 0.1694, 0.5462], ["Ga", 0.8339, 0.5009, 0.5468], ["Ga", 0.9992, 0.8337, 0.5469], ["Ga", 0.0003, 0.3337, 0.5473], ["N", 0.0, 0.5, 0.5329], ["N", 0.1667, 0.8333, 0.5329], ["N", 0.0, 0.0, 0.5329], ["N", 0.1667, 0.3333, 0.5329], ["N", 0.3333, 0.6667, 0.5329], ["N", 0.3333, 0.1667, 0.5329], ["N", 0.5, 0.5, 0.5329], ["N", 0.6667, 0.8333, 0.5329], ["N", 0.5, 0.0, 0.5329], ["N", 0.6667, 0.3333, 0.5329], ["N", 0.8333, 0.6667, 0.5329], ["N", 0.8333, 0.1667, 0.5329], ["Ga", 0.0, 0.5, 0.4909], ["Ga", 0.1667, 0.8333, 0.4909], ["Ga", 0.0, 0.0, 0.4909], ["Ga", 0.1667, 0.3333, 0.4909], ["Ga", 0.3333, 0.6667, 0.4909], ["Ga", 0.3333, 0.1667, 0.4909], ["Ga", 0.5, 0.5, 0.4909], ["Ga", 0.6667, 0.8333, 0.4909], ["Ga", 0.5, 0.0, 0.4909], ["Ga", 0.6667, 0.3333, 0.4909], ["Ga", 0.8333, 0.6667, 0.4909], ["Ga", 0.8333, 0.1667, 0.4909], ["N", 0.1667, 0.6667, 0.4771], ["N", 0.3333, 1.0, 0.4771], ["N", 0.1667, 0.1667, 0.4771], ["N", 0.3333, 0.5, 0.4771], ["N", 0.5, 0.8333, 0.4771], ["N", 0.5, 0.3333, 0.4771], ["N", 0.6667, 0.6667, 0.4771], ["N", 0.8333, 1.0, 0.4771], ["N", 0.6667, 0.1667, 0.4771], ["N", 0.8333, 0.5, 0.4771], ["N", 0.0, 0.8333, 0.4771], ["N", 1.0, 0.3333, 0.4771], ["Ga", 0.1667, 0.6667, 0.4351], ["Ga", 0.3333, 1.0, 0.4351], ["Ga", 0.1667, 0.1667, 0.4351], ["Ga", 0.3333, 0.5, 0.4351], ["Ga", 0.5, 0.8333, 0.4351], ["Ga", 0.5, 0.3333, 0.4351], ["Ga", 0.6667, 0.6667, 0.4351], ["Ga", 0.8333, 1.0, 0.4351], ["Ga", 0.6667, 0.1667, 0.4351], ["Ga", 0.8333, 0.5, 0.4351], ["Ga", 0.0, 0.8333, 0.4351], ["Ga", 1.0, 0.3333, 0.4351], ["N", 0.0, 0.5, 0.4214], ["N", 0.1667, 0.8333, 0.4214], ["N", 0.0, 0.0, 0.4214], ["N", 0.1667, 0.3333, 0.4214], ["N", 0.3333, 0.6667, 0.4214], ["N", 0.3333, 0.1667, 0.4214], ["N", 0.5, 0.5, 0.4214], ["N", 0.6667, 0.8333, 0.4214], ["N", 0.5, 0.0, 0.4214], ["N", 0.6667, 0.3333, 0.4214], ["N", 0.8333, 0.6667, 0.4214], ["N", 0.8333, 0.1667, 0.4214], ["Ga", 0.0, 0.5, 0.3794], ["Ga", 0.1667, 0.8333, 0.3794], ["Ga", 0.0, 0.0, 0.3794], ["Ga", 0.1667, 0.3333, 0.3794], ["Ga", 0.3333, 0.6667, 0.3794], ["Ga", 0.3333, 0.1667, 0.3794], ["Ga", 0.5, 0.5, 0.3794], ["Ga", 0.6667, 0.8333, 0.3794], ["Ga", 0.5, 0.0, 0.3794], ["Ga", 0.6667, 0.3333, 0.3794], ["Ga", 0.8333, 0.6667, 0.3794], ["Ga", 0.8333, 0.1667, 0.3794], ["N", 0.1667, 0.6667, 0.3656], ["N", 0.3333, 1.0, 0.3656], ["N", 0.1667, 0.1667, 0.3656], ["N", 0.3333, 0.5, 0.3656], ["N", 0.5, 0.8333, 0.3656], ["N", 0.5, 0.3333, 0.3656], ["N", 0.6667, 0.6667, 0.3656], ["N", 0.8333, 1.0, 0.3656], ["N", 0.6667, 0.1667, 0.3656], ["N", 0.8333, 0.5, 0.3656], ["N", 0.0, 0.8333, 0.3656], ["N", 1.0, 0.3333, 0.3656], ["H", 0.3333, 1.0, 0.3437], ["H", 0.1667, 0.1667, 0.3437], ["H", 0.3333, 0.5, 0.3437], ["H", 0.5, 0.8333, 0.3437], ["H", 0.6667, 0.6667, 0.3437], ["H", 0.6667, 0.1667, 0.3437], ["H", 0.8333, 0.5, 0.3437], ["H", 0.0, 0.8333, 0.3437], ["H", 1.0, 0.3333, 0.3437], ["Ga", 0.0026, 0.4993, 0.0002], ["Ga", 0.1736, 0.8324, 0.9988], ["Ga", 0.002, 0.0014, 0.999], ["Ga", 0.1672, 0.3317, 0.9988], ["Ga", 0.3379, 0.667, 0.9995], ["Ga", 0.3347, 0.1641, 0.0001], ["Ga", 0.4971, 0.4931, 0.0012], ["Ga", 0.6735, 0.8331, 0.9968], ["Ga", 0.5046, 0.0017, 0.9981], ["Ga", 0.6658, 0.3307, 0.0011], ["Ga", 0.8345, 0.6662, 0.0068], ["Ga", 0.8357, 0.1635, 0.0009], ["N", 0.17, 0.6656, 0.0134], ["N", 0.3373, 0.9992, 0.0138], ["N", 0.1684, 0.1661, 0.0136], ["N", 0.3324, 0.4987, 0.0139], ["N", 0.5066, 0.8344, 0.0121], ["N", 0.5003, 0.3299, 0.0147], ["N", 0.6658, 0.6639, 0.0137], ["N", 0.8347, 0.9958, 0.0134], ["N", 0.6697, 0.1653, 0.0141], ["N", 0.835, 0.4992, 0.0142], ["N", 0.004, 0.8338, 0.013], ["N", 0.0022, 0.3325, 0.0141], ["Ga", 0.1676, 0.6668, 0.0553], ["Ga", 0.3347, 0.0004, 0.0553], ["Ga", 0.1673, 0.1674, 0.0553], ["Ga", 0.332, 0.4996, 0.0555], ["Ga", 0.5012, 0.8341, 0.0545], ["Ga", 0.4995, 0.3324, 0.056], ["Ga", 0.6647, 0.6668, 0.0561], ["Ga", 0.8331, 0.999, 0.0553], ["Ga", 0.6665, 0.1654, 0.0556], ["Ga", 0.8336, 0.4983, 0.0565], ["Ga", 0.0028, 0.8357, 0.0559], ["Ga", 0.0008, 0.333, 0.0555], ["N", 0.0, 0.5, 0.0695], ["N", 0.1667, 0.8333, 0.0695], ["N", 0.0, 0.0, 0.0695], ["N", 0.1667, 0.3333, 0.0695], ["N", 0.3333, 0.6667, 0.0695], ["N", 0.3333, 0.1667, 0.0695], ["N", 0.5, 0.5, 0.0695], ["N", 0.6667, 0.8333, 0.0695], ["N", 0.5, 0.0, 0.0695], ["N", 0.6667, 0.3333, 0.0695], ["N", 0.8333, 0.6667, 0.0695], ["N", 0.8333, 0.1667, 0.0695], ["Ga", 0.0, 0.5, 0.1115], ["Ga", 0.1667, 0.8333, 0.1115], ["Ga", 0.0, 0.0, 0.1115], ["Ga", 0.1667, 0.3333, 0.1115], ["Ga", 0.3333, 0.6667, 0.1115], ["Ga", 0.3333, 0.1667, 0.1115], ["Ga", 0.5, 0.5, 0.1115], ["Ga", 0.6667, 0.8333, 0.1115], ["Ga", 0.5, 0.0, 0.1115], ["Ga", 0.6667, 0.3333, 0.1115], ["Ga", 0.8333, 0.6667, 0.1115], ["Ga", 0.8333, 0.1667, 0.1115], ["N", 0.1667, 0.6667, 0.1253], ["N", 0.3333, 1.0, 0.1253], ["N", 0.1667, 0.1667, 0.1253], ["N", 0.3333, 0.5, 0.1253], ["N", 0.5, 0.8333, 0.1253], ["N", 0.5, 0.3333, 0.1253], ["N", 0.6667, 0.6667, 0.1253], ["N", 0.8333, 1.0, 0.1253], ["N", 0.6667, 0.1667, 0.1253], ["N", 0.8333, 0.5, 0.1253], ["N", 0.0, 0.8333, 0.1253], ["N", 1.0, 0.3333, 0.1253], ["Ga", 0.1667, 0.6667, 0.1673], ["Ga", 0.3333, 1.0, 0.1673], ["Ga", 0.1667, 0.1667, 0.1673], ["Ga", 0.3333, 0.5, 0.1673], ["Ga", 0.5, 0.8333, 0.1673], ["Ga", 0.5, 0.3333, 0.1673], ["Ga", 0.6667, 0.6667, 0.1673], ["Ga", 0.8333, 1.0, 0.1673], ["Ga", 0.6667, 0.1667, 0.1673], ["Ga", 0.8333, 0.5, 0.1673], ["Ga", 0.0, 0.8333, 0.1673], ["Ga", 1.0, 0.3333, 0.1673], ["N", 0.0, 0.5, 0.181], ["N", 0.1667, 0.8333, 0.181], ["N", 0.0, 0.0, 0.181], ["N", 0.1667, 0.3333, 0.181], ["N", 0.3333, 0.6667, 0.181], ["N", 0.3333, 0.1667, 0.181], ["N", 0.5, 0.5, 0.181], ["N", 0.6667, 0.8333, 0.181], ["N", 0.5, 0.0, 0.181], ["N", 0.6667, 0.3333, 0.181], ["N", 0.8333, 0.6667, 0.181], ["N", 0.8333, 0.1667, 0.181], ["Ga", 0.0, 0.5, 0.2231], ["Ga", 0.1667, 0.8333, 0.2231], ["Ga", 0.0, 0.0, 0.2231], ["Ga", 0.1667, 0.3333, 0.2231], ["Ga", 0.3333, 0.6667, 0.2231], ["Ga", 0.3333, 0.1667, 0.2231], ["Ga", 0.5, 0.5, 0.2231], ["Ga", 0.6667, 0.8333, 0.2231], ["Ga", 0.5, 0.0, 0.2231], ["Ga", 0.6667, 0.3333, 0.2231], ["Ga", 0.8333, 0.6667, 0.2231], ["Ga", 0.8333, 0.1667, 0.2231], ["N", 0.1667, 0.6667, 0.2368], ["N", 0.3333, 1.0, 0.2368], ["N", 0.1667, 0.1667, 0.2368], ["N", 0.3333, 0.5, 0.2368], ["N", 0.5, 0.8333, 0.2368], ["N", 0.5, 0.3333, 0.2368], ["N", 0.6667, 0.6667, 0.2368], ["N", 0.8333, 1.0, 0.2368], ["N", 0.6667, 0.1667, 0.2368], ["N", 0.8333, 0.5, 0.2368], ["N", 0.0, 0.8333, 0.2368], ["N", 1.0, 0.3333, 0.2368], ["H", 0.3333, 1.0, 0.2587], ["H", 0.1667, 0.1667, 0.2587], ["H", 0.3333, 0.5, 0.2587], ["H", 0.5, 0.8333, 0.2587], ["H", 0.6667, 0.6667, 0.2587], ["H", 0.6667, 0.1667, 0.2587], ["H", 0.8333, 0.5, 0.2587], ["H", 0.0, 0.8333, 0.2587], ["H", 1.0, 0.3333, 0.2587], ["O", 0.684, 0.3482, 0.6419], ["Y", 0.0241, 0.9873, 0.7215], ["O", 0.6945, 0.3354, 0.8028], ["Sc", 0.0176, 0.6757, 0.6654], ["O", 0.9897, 0.3242, 0.9133], ["O", 0.6279, 0.6024, 0.9089], ["Y", 0.6416, 0.0123, 0.6747], ["Sc", 0.8304, 0.3151, 0.943], ["O", 0.0024, 0.3326, 0.6886], ["Sc", 0.8471, 0.3484, 0.6675], ["Y", 0.832, 0.6214, 0.7261], ["O", 0.1879, 0.8413, 0.96], ["Sc", 0.5127, 0.1779, 0.936], ["Sc", 0.1291, 0.1376, 0.8032], ["O", 0.3488, 0.6688, 0.9593], ["O", 0.8186, 0.6543, 0.8079], ["O", 0.571, 0.4881, 0.8514], ["Sc", 0.1547, 0.9752, 0.9384], ["Y", 0.7954, 0.833, 0.9064], ["Sc", 0.4774, 0.8266, 0.7872], ["O", 0.7112, 0.2065, 0.6963], ["O", 0.4734, 0.1584, 0.7502], ["O", 0.3305, 0.1634, 0.7994], ["Sc", 0.6275, 0.1776, 0.8309], ["O", 0.5209, 0.7221, 0.7547], ["Sc", 0.3067, 0.1186, 0.8814], ["O", 0.3272, 0.4811, 0.8505], ["O", 0.9918, 0.6855, 0.7579], ["O", 0.8355, 0.8124, 0.7462], ["Y", 0.6745, 0.4336, 0.886], ["O", 0.9953, 0.5114, 0.6417], ["Sc", 0.4017, 0.3381, 0.83], ["O", 0.7004, 0.2536, 0.9093], ["Sc", 0.1661, 0.4667, 0.8238], ["O", 0.1015, 0.0333, 0.7653], ["O", 0.6725, 0.6687, 0.6933], ["O", 0.495, 0.3369, 0.6879], ["O", 0.5144, 0.8193, 0.6994], ["O", 0.1561, 0.1575, 0.6896], ["O", 0.2223, 0.9632, 0.7202], ["O", 0.4401, 0.0181, 0.686], ["O", 0.3361, 0.845, 0.7565], ["O", 0.1738, 0.1696, 0.9103], ["O", 0.8488, 0.1646, 0.9615], ["Y", 0.1612, 0.5134, 0.9324], ["Sc", 0.0694, 0.7525, 0.8835], ["Sc", 0.776, 0.9405, 0.836], ["O", 0.2085, 0.9238, 0.8612], ["Y", 0.3731, 0.8442, 0.9282], ["O", 0.6323, 0.8132, 0.8085], ["Sc", 0.4949, 0.6114, 0.8788], ["O", 0.7394, 0.0914, 0.8462], ["Sc", 0.3107, 0.9922, 0.8247], ["O", 0.6959, 0.7709, 0.8613], ["O", 0.4788, 0.9869, 0.8111], ["O", 0.1648, 0.3267, 0.9589], ["O", 0.462, 0.2915, 0.9073], ["O", 0.4989, 0.4674, 0.7936], ["O", 0.8253, 0.9744, 0.696], ["O", 0.1562, 0.8398, 0.6412], ["Sc", 0.6431, 0.6386, 0.8192], ["Sc", 0.8303, 0.8323, 0.6648], ["O", 0.3221, 0.4696, 0.9089], ["O", 0.9905, 0.488, 0.961], ["Sc", 0.1467, 0.6669, 0.7746], ["O", 0.3145, 0.6406, 0.7976], ["O", 0.8912, 0.6047, 0.8673], ["O", 0.1787, 0.5359, 0.7454], ["O", 0.2201, 0.1998, 0.8502], ["Sc", 0.9912, 0.1529, 0.9342], ["O", 0.193, 0.3405, 0.7966], ["Sc", 0.3349, 0.3251, 0.9361], ["O", 0.6866, 0.8045, 0.958], ["Sc", 0.6578, 0.4888, 0.665], ["O", 0.6582, 0.8364, 0.6444], ["O", 0.7676, 0.3397, 0.8561], ["O", 0.5009, 0.7596, 0.9063], ["Y", 0.2393, 0.0113, 0.6717], ["O", 0.1649, 0.8639, 0.7961], ["O", 0.661, 0.4214, 0.7392], ["Sc", 0.0059, 0.1765, 0.666], ["O", 0.6684, 0.3238, 0.9621], ["O", 0.1644, 0.3156, 0.6419], ["O", 0.4965, 0.5051, 0.6435], ["O", 0.0117, 0.0091, 0.9596], ["O", 0.3334, 0.4981, 0.6932], ["Sc", 0.5187, 0.6501, 0.9403], ["O", 0.5075, 0.0141, 0.9588], ["Sc", 0.8479, 0.2289, 0.8782], ["Sc", 0.5634, 0.333, 0.7743], ["O", 0.8661, 0.0537, 0.8993], ["O", 0.948, 0.9714, 0.8144], ["O", 0.8247, 0.1669, 0.6438], ["O", 0.171, 0.6905, 0.6938], ["O", 0.3358, 0.0127, 0.9139], ["Sc", 0.3269, 0.3338, 0.6688], ["O", 0.3547, 0.6843, 0.6422], ["O", 0.3358, 0.1645, 0.9603], ["O", 0.037, 0.331, 0.855], ["O", 0.3311, 0.1804, 0.6416], ["O", 0.4576, 0.1824, 0.8496], ["Sc", 0.5619, 0.235, 0.7121], ["O", 0.8254, 0.6681, 0.6417], ["O", 0.0008, 0.8471, 0.91], ["O", 0.0406, 0.5423, 0.8105], ["O", 0.4759, 0.4771, 0.9624], ["O", 0.9787, 0.9993, 0.6422], ["O", 0.8383, 0.5137, 0.687], ["Sc", 0.1813, 0.3201, 0.8776], ["Sc", 0.3389, 0.8486, 0.7127], ["Sc", 0.4765, 0.6626, 0.6678], ["O", 0.1798, 0.6843, 0.9058], ["Sc", 0.6653, 0.7977, 0.7237], ["O", 0.9789, 0.8179, 0.6899], ["Sc", 0.1616, 0.5065, 0.7029], ["Sc", 0.9607, 0.8228, 0.7843], ["Y", 0.3469, 0.5143, 0.7649], ["Sc", 0.2823, 0.0073, 0.7612], ["Sc", 0.8595, 0.5061, 0.827]]}, "definitions": "The barrier for holes is the channel's valence edge less the insulator's, and that for electrons is the insulator's conduction edge less the channel's. By our own rule, the glass's valence edge passes over one filled level for every 20 anions, which in oxides usually puts it 0.2 to 0.7 eV under the highest, and with nitrogen can put it further. Its conduction edge passes over up to as many empty levels that are spread over fewer than ten atoms.", "run_times": ["r²SCAN and HSE06 on the channel's crystal (4 atoms): 11 s on 16 vCPUs (Intel Xeon).", "melt, quench and vibrations of the glass with PET-MAD, 6 runs (100 atoms): 1,062 to 2,041 s each on 4 vCPUs (AMD EPYC, Intel Xeon).", "r²SCAN relaxation of the glass in the DFT code, 6 runs (100 atoms): 71 to 405 s each on 16 vCPUs (AMD EPYC, Intel Xeon).", "levels of the glass in the DFT code, once with HSE06 and twice with dielectric-dependent PBE0, 6 runs (100 atoms): 217 to 459 s each on 16 vCPUs (AMD EPYC, Intel Xeon).", "melt and quench of the insulator on the channel with PET-MAD, 10 runs (287 atoms): 608 to 1,584 s each on 16 vCPUs (AMD EPYC, Intel Xeon).", "r²SCAN relaxation of the stack in the DFT code, 10 runs (377 atoms): 322 to 886 s each on 16 vCPUs (AMD EPYC, Intel Xeon)."]}